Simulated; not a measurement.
{"stack_from_the_bottom_up": "VSi2(0001) | about 7.5 F atoms per nm² | VSi2(0001)", "subject": "The electrical resistance and the adhesion of a join that holds foreign atoms, such as an etch, a precursor or the air leaves, as at the floor of a via in a chip's wiring.", "series": ["Conductors on both sides of about 7.5 F atoms per nm² (what changes is the conductor)", "About 7.5 foreign atoms per nm² between two crystals of VSi2(0001) (what changes is their element)"], "method": {"structure": "Plane-wave PAW r²SCAN in our DFT code, at 0 K, with a smooth cutoff centred on 570 eV and no spin–orbit coupling. The slab has 131 atoms and 71 Å², with vacuum beyond it and a dipole correction. Its crystals share one plane lattice, at which each bulk was relaxed along the normal. Each lead's outer planes keep that bulk's spacing, and the upper ones move as one block. The rest was relaxed with 12 k-points in the plane and 0.2 eV of Gaussian smearing, with spin. The candidate forms were ranked without spin, and only the lowest few were tried with it.", "search": "The learned potentials PET-MAD-XS and PET-MAD proposed forms, in 1,845 relaxations and short anneals. Those varied each crystal's translation and twin, the foreign atoms' places, those of a compound's unlike atoms, and the number of each lead's atoms at its face (by whole formula units), which come from or go to its bulk. The first, independent searches ended 0.00, 0.02, 0.04 and 0.10 J/m² over PET-MAD's lowest, and others went on from their forms, so a lower one may well exist. r²SCAN relaxed 12 forms, and the lowest that kept both leads' crystals whole is given, whose start PET-MAD had put 0.04 J/m² over its own. The faces, their orientation and the repeat were chosen, and the foreign atoms were kept at the join and from forming a gas's molecules, so their loss wasn't tried.", "resistance": "Landauer transmission at zero bias between two semi-infinite perfect crystals, from plane-wave PAW DFT in our DFT code, in r²SCAN, PBEsol and LDA, all on one structure. The junction's potential comes from a slab of 347 atoms, with about 15 Å or more of each crystal, k-points that span 38 Å or more, a Gaussian smearing of 0.1 eV and no search for lower electronic states. Each crystal's potential comes from a bulk run of its own. The plane waves fade out smoothly around 570 eV in r²SCAN, 510 eV in PBEsol and 570 eV in LDA. The conductance per area, G, is averaged over the electrons' energies at 300 K, with the atoms at rest, and is summed over 74 inequivalent k-points in r²SCAN, on a fixed mesh of 12×12. With G₁ and G₂ the perfect crystals' ballistic conductances, the specific resistance is 1/G − (1/G₁ + 1/G₂)/2, a formula that takes the arriving electrons' directions to be randomised. G is both spins' sum, as if they mixed freely in the crystals. 1 fΩ m² is 10⁻¹⁵ Ω m².", "adhesion": "The work of separation is the least that was found for a cut at the join, with the foreign atoms free to take any place on either face, so a fast crack may need more. The leads' atoms only relax after each such move, though that can rebuild a face. None comes from or goes to the bulk on parting, so the faces keep any vacancies of the join. The potentials relaxed 693 partings, and r²SCAN their best 6. Those came from two independent searches, whose works agreed within 0.01 J/m². They tried other places for the foreign atoms only in cuts that ran among them or within about a plane of the nearest, though then from any depth, and only relaxed the other cuts. Each half keeps the stack's plane lattice, and was shaken and relaxed by r²SCAN, with no other search for reconstructions. The energies are single points with 28 k-points and 0.15 eV of smearing, extrapolated to none, each with a search for lower electronic states, which tries other magnetic orders in r²SCAN only. PBEsol and RPBE use r²SCAN's structures, scaled evenly to their own mean volume of the two leads."}, "checks_and_errors": {"resistance": "This method missed its lab check. On sharp joins of 27 pairs of elemental metals, the main method differed from the resistances measured in cold, mostly sputtered multilayers by a factor of 1.8 on average, with 16 too high, and several off by over threefold. A magnet counted by a quarter of the sum of its two spins' resistances. Without the 4 pairs that mix most in those samples the mean factor was 1.6. Where two pairs' measurements differ by over 75%, it ordered them rightly 83% of the time. Through a layer of h-BN it was many orders of magnitude under the one measurement, whose transferred sheet may not have been in clean contact. We found no usable measurement for a conducting liner, a residue or a compound's join. As a second code, SIESTA with TBtrans repeated 88 of our smaller junctions in PBEsol, on the same structures and by the same formula. Of those, 53 had a liner or residue, and 81 were drawn at random. It gave no result on 2 more. It hadn't finished 2 more. Our DFT code's whole resistance differed from SIESTA's by a median 1.9%, and by at most 17%.", "adhesion": "Works of adhesion missed our lab check, on 12 similar pairs, nearly all with Cu. Clean cells at 0 K differed from the measurements, most of which were made hot, by 99% of their size on average (10 too high).", "our_tests_of_these_stacks": "In 12 stacks, longer leads with refined k-points moved the resistance by under 4%, but by 9% through graphene. In eight, denser k-points moved the work by under 1%. The structure is far less sure. Nearly tied forms have differed twofold in resistance. In ten such joins a repeat of 1.6 to 2 times the area, with nearly the same amount, changed the resistance by a median 11% and by up to 33%. It changed the work by a median 11% and by up to 43%, except that the weakest join's doubled. Those changes include any misses of the searches. In 12 drawn at random, a search of twice the effort from another seed ended over 0.01 J/m² lower twice and higher twice, by up to 0.09 J/m² (about 4% of a typical work). ", "limits": "A join with foreign atoms is in the lowest form that was found with the conductors' faces free to rearrange, and not as a process would leave it. Leads of one conductor are aligned or twinned, so their clean join has no ordinary grain boundary and little or no resistance, whereas two conductors' has its own. The repeat is too small for wide islands. Semilocal functionals can make an oxide or a halide conduct too well."}, "layers_in_r²SCAN": {"lower VSi2": {"crystal": "C40", "surface_cells": 4, "principal_strains_in_the_plane_percent": [0.0, 0.0], "strain_along_the_normal_percent": 0.0}, "F": {"atoms": {"F": 5}, "atoms_per_nm2": 7.0, "range_of_their_heights_A": 0.65}, "upper VSi2": {"crystal": "C40", "surface_cells": 4, "principal_strains_in_the_plane_percent": [0.0, 0.0], "strain_along_the_normal_percent": 0.0, "least_angle_between_its_closest_rows_and_those_of_the_crystal_below_deg": 0}, "the_conductor's_atoms_at_the_join_beyond_two_perfect_faces": 6}, "resistance": {"by_method": {"r²SCAN": {"specific_resistance_fOhm_m2": 7.53, "conductance_per_fOhm_m2": 0.09953, "perfect_crystal's_ballistic_conductance_per_fOhm_m2": 0.397, "percent_of_channels_reflected": 74.9, "specific_resistance_by_spin_fOhm_m2": {"up": 13.6, "down": 16.8}, "largest_moment_inside_each_crystal_muB": [0.17, 0.15], "change_in_the_resistance_on_every_other_k_point_percent": -0.6}, "PBEsol": {"specific_resistance_fOhm_m2": 5.38, "conductance_per_fOhm_m2": 0.1305, "perfect_crystal's_ballistic_conductance_per_fOhm_m2": 0.438, "percent_of_channels_reflected": 70.2, "specific_resistance_by_spin_fOhm_m2": {"up": 10.1, "down": 11.4}, "change_in_the_resistance_on_every_other_k_point_percent": 2.5}, "LDA": {"specific_resistance_fOhm_m2": 4.44, "conductance_per_fOhm_m2": 0.149, "perfect_crystal's_ballistic_conductance_per_fOhm_m2": 0.439, "percent_of_channels_reflected": 66.1, "specific_resistance_by_spin_fOhm_m2": {"up": 8.85, "down": 8.77}, "change_in_the_resistance_on_every_other_k_point_percent": 0.9}}, "range_across_methods_as_percent_of_their_mean": 53.5, "what_it_adds_to_a_via_of_10_by_10_nm_in_r²SCAN_ohm": 75.3, "spin": "r²SCAN's resistance is with spin, and with moments of up to 1.2 μB at or near the join and 0.2 μB deep inside a lead. Without spin the same structure has 4.7 fΩ m² (38% less). PBEsol kept moments too, so the value without spin needn't be the truer one.", "r²SCAN_without_spin": {"specific_resistance_fOhm_m2": 4.7, "conductance_per_fOhm_m2": 0.1398, "perfect_crystal's_ballistic_conductance_per_fOhm_m2": 0.407, "percent_of_channels_reflected": 65.7, "change_in_the_resistance_on_every_other_k_point_percent": 0.4}}, "adhesion": {"the weakest cut": {"work_of_separation_J_m2": {"r²SCAN": 1.52, "PBEsol": 1.67, "RPBE": 0.89}, "F_atoms_on_each_half": {"lower": 2, "upper": 3}, "outer_layers_of_each_relaxed_half_ending_at_its_face": {"lower": "8 Si + 4 V / 8 Si + 4 V / 2 F", "upper": "8 Si + 4 V / 4 Si + 2 V + 1 F / 2 F"}, "work_functions_of_the_parted_faces_in_r²SCAN_eV": {"lower half": 5.16, "upper half": 5.13}}}, "other_low_forms": [{"r²SCAN_energy_over_the_given_form_J_m2": 0.053}, {"r²SCAN_energy_over_the_given_form_J_m2": 0.062}], "with_copper_for_comparison": {"Cu(111) | about 7.5 F atoms per nm² | Cu(111)": {"specific_resistance_fOhm_m2": {"r²SCAN": 1.11, "PBEsol": 1.05, "LAK": 1.14}, "work_of_separation_J_m2": {"r²SCAN": 1.47, "PBEsol": 1.47, "RPBE": 0.62}, "notes": ["On parting, 1 Cu of the leads moved by over 1 Å (up to 2.7), and the work includes whatever that rebuilding gains."]}}, "bonds_and_charges_in_r²SCAN": {"F": {"its_atoms": {"F": {"atoms": 5, "mean_bader_charge_e": -0.81, "mean_hirshfeld_moment_muB": 0.02}}, "their_neighbours": {"F-F": {"shortest_A": 2.36}, "F-Si": {"shortest_A": 1.67, "within_2.02_A": {"for_each_atom": 0.4, "mean_A": 1.67}}, "F-V": {"shortest_A": 1.93, "within_2.42_A": {"for_each_atom": 1.4, "mean_A": 2.01}}}, "the_leads'_atoms_within_its_range_of_heights": {"Si": {"atoms": 4, "mean_bader_charge_e": -0.33, "mean_hirshfeld_moment_muB": -0.01}, "V": {"atoms": 2, "mean_bader_charge_e": 1.17, "mean_hirshfeld_moment_muB": -1.21}}, "the_leads'_atoms_that_it_touches_beyond_that_range": {"Si": {"atoms": 2, "mean_bader_charge_e": 0.43, "mean_hirshfeld_moment_muB": 0.04}, "V": {"atoms": 3, "mean_bader_charge_e": 1.04, "mean_hirshfeld_moment_muB": 1.01}}}, "the leads' deeper relaxed planes": {"lower VSi2": {"Si": {"atoms": 16, "mean_bader_charge_e": -0.44, "mean_hirshfeld_moment_muB": 0.01}, "V": {"atoms": 8, "mean_bader_charge_e": 0.88, "mean_hirshfeld_moment_muB": 0.15}}, "upper VSi2": {"V": {"atoms": 8, "mean_bader_charge_e": 0.88, "mean_hirshfeld_moment_muB": 0.17}, "Si": {"atoms": 16, "mean_bader_charge_e": -0.44, "mean_hirshfeld_moment_muB": 0.01}}}, "net_bader_charge_e_per_nm2": {"F": -5.7}}, "notes": ["From the bottom up, the repeat's layers of atoms around the F are 8 Si + 4 V / 8 Si + 4 V / 5 F + 4 Si + 2 V (over 0.6 Å) / 8 Si + 4 V / 8 Si + 4 V, with 2.1, 2.0, 2.2 and 2.1 Å between their mean heights. The plane there that the fewest bonds between the leads' atoms cross has 50% as many as in the lower crystal, counting a bond as fading from 2.56 to 2.86 Å.", "In PBEsol and LDA: some or all of the moments that the run started with faded.", "The largest moment between the leads is 1.2 μB in r²SCAN, 0.5 μB in PBEsol and 0.0 μB in LDA.", "r²SCAN found moments of up to 1.5 μB in the stack, 1.6 μB in the lower half and 1.5 μB in the upper half, counting the slab's far faces.", "PBEsol found moments of up to 1.0 μB in the stack, 1.1 μB in the lower half and 1.0 μB in the upper half, counting the slab's far faces.", "RPBE found moments of up to 1.3 μB in the stack, 1.3 μB in the lower half and 1.3 μB in the upper half, counting the slab's far faces."], "structure": {"about": "The relaxed slab. Its first 24 atoms and its next 24 are perfect crystal, which the lower and the upper lead continue.", "cell_A": [[9.0595, 0.0, 0.0], [-4.5298, 7.8458, 0.0], [0.0, 0.0, 35.0]], "atoms_A": [["Si", 0.027, 6.523, 8.609], ["Si", 2.292, 2.6, 8.609], ["Si", 4.557, 6.523, 8.609], ["Si", 6.822, 2.6, 8.609], ["Si", -0.027, 1.323, 8.609], ["Si", -2.292, 5.246, 8.609], ["Si", 4.503, 1.323, 8.609], ["Si", 2.238, 5.246, 8.609], ["V", 2.265, 0.0, 8.609], ["V", 0.0, 3.923, 8.609], ["V", 6.795, 0.0, 8.609], ["V", 4.53, 3.923, 8.609], ["Si", -3.397, 7.161, 6.5], ["Si", -1.132, 3.238, 6.5], ["Si", 1.132, 7.161, 6.5], ["Si", 3.397, 3.238, 6.5], ["Si", 3.397, 0.685, 6.5], ["Si", 1.132, 4.608, 6.5], ["Si", 7.927, 0.685, 6.5], ["Si", 5.662, 4.608, 6.5], ["V", -1.132, 5.884, 6.5], ["V", 1.132, 1.961, 6.5], ["V", 3.397, 5.884, 6.5], ["V", 5.662, 1.961, 6.5], ["V", 3.4, 5.886, 25.57], ["V", 5.665, 1.963, 25.57], ["V", -1.13, 5.886, 25.57], ["V", 1.135, 1.963, 25.57], ["Si", -3.368, 7.209, 25.57], ["Si", -1.103, 3.286, 25.57], ["Si", 1.162, 7.209, 25.57], ["Si", 3.427, 3.286, 25.57], ["Si", 5.638, 4.562, 25.57], ["Si", 7.903, 0.64, 25.57], ["Si", 1.108, 4.562, 25.57], ["Si", 3.373, 0.64, 25.57], ["V", -2.262, 3.924, 27.679], ["V", 0.003, 0.001, 27.679], ["V", 2.268, 3.924, 27.679], ["V", 4.532, 0.001, 27.679], ["Si", -2.262, 6.571, 27.679], ["Si", 0.003, 2.648, 27.679], ["Si", 2.268, 6.571, 27.679], ["Si", 4.532, 2.648, 27.679], ["Si", 4.532, 5.201, 27.679], ["Si", 6.797, 1.278, 27.679], ["Si", 0.003, 5.201, 27.679], ["Si", 2.268, 1.278, 27.679], ["Si", -0.077, 6.584, 14.859], ["Si", 2.373, 2.621, 15.059], ["Si", 4.497, 6.633, 14.978], ["Si", 6.841, 2.601, 14.983], ["Si", -0.108, 1.302, 15.058], ["Si", -2.188, 5.185, 14.859], ["Si", 4.483, 1.322, 14.983], ["Si", 2.298, 5.136, 14.979], ["V", -2.276, 7.775, 14.861], ["V", 0.011, 3.994, 14.861], ["V", 2.194, 7.833, 14.986], ["V", 4.601, 3.936, 14.986], ["Si", -3.41, 7.151, 12.799], ["Si", -1.137, 3.243, 12.817], ["Si", 1.137, 7.156, 12.834], ["Si", 3.408, 3.24, 12.857], ["Si", 3.402, 0.681, 12.817], ["Si", 1.145, 4.618, 12.799], ["Si", 7.916, 0.683, 12.857], ["Si", 5.658, 4.613, 12.834], ["V", -1.132, 5.884, 12.743], ["V", 1.132, 1.961, 12.947], ["V", 3.397, 5.884, 12.874], ["V", 5.662, 1.962, 12.864], ["Si", -2.308, 6.529, 10.698], ["Si", -0.011, 2.594, 10.737], ["Si", 2.25, 6.524, 10.725], ["Si", 4.502, 2.595, 10.734], ["Si", 2.275, 1.329, 10.737], ["Si", 0.043, 5.239, 10.698], ["Si", 6.822, 1.328, 10.734], ["Si", 4.545, 5.245, 10.725], ["V", -0.011, 0.005, 10.716], ["V", -2.265, 3.927, 10.716], ["V", 4.529, -0.004, 10.716], ["V", 2.276, 3.918, 10.716], ["V", 3.4, 5.886, 19.182], ["V", 5.665, 1.963, 19.207], ["V", -1.13, 5.886, 19.288], ["V", 1.135, 1.963, 19.292], ["Si", -3.371, 7.259, 19.272], ["Si", -1.111, 3.213, 19.262], ["Si", 1.126, 7.215, 19.177], ["Si", 3.373, 3.228, 19.185], ["Si", 5.674, 4.556, 19.177], ["Si", 7.957, 0.698, 19.185], ["Si", 1.112, 4.512, 19.272], ["Si", 3.382, 0.712, 19.262], ["V", -2.272, 3.934, 21.343], ["V", -0.003, -0.001, 21.357], ["V", 2.273, 3.927, 21.357], ["V", 0.013, 7.837, 21.343], ["Si", -2.269, 6.563, 21.359], ["Si", -0.002, 2.631, 21.368], ["Si", 2.271, 6.572, 21.315], ["Si", 4.534, 2.656, 21.326], ["Si", 4.529, 5.2, 21.315], ["Si", 6.796, 1.27, 21.326], ["Si", 0.01, 5.208, 21.359], ["Si", 2.272, 1.295, 21.368], ["V", -3.395, 5.888, 23.457], ["V", -1.134, 1.961, 23.463], ["V", 1.136, 5.884, 23.457], ["V", 3.405, 1.964, 23.463], ["Si", 3.368, 7.205, 23.453], ["Si", 5.637, 3.285, 23.454], ["Si", -1.154, 7.211, 23.461], ["Si", 1.109, 3.289, 23.463], ["Si", -1.105, 4.56, 23.461], ["Si", 1.161, 0.636, 23.463], ["Si", 3.432, 4.566, 23.453], ["Si", 5.693, 0.64, 23.454], ["F", -2.428, 7.82, 16.786], ["F", -1.131, 5.887, 17.354], ["F", 0.057, 1.476, 16.706], ["F", 0.162, 3.951, 16.786], ["Si", 3.475, 4.644, 17.084], ["Si", 3.32, 7.126, 17.083], ["V", -3.233, 5.987, 17.054], ["V", 0.97, 5.783, 17.055], ["Si", 5.583, 3.214, 17.12], ["Si", 5.744, 0.712, 17.12], ["F", 2.208, 2.448, 16.708]]}, "run_times": ["r²SCAN relaxation of a bulk crystal, in our DFT code (9 atoms): 25 s on 16 vCPUs (Intel Xeon).", "r²SCAN relaxation of the bulk crystals on their common plane lattice, in our DFT code (9 atoms): 31 s on 16 vCPUs (Intel Xeon).", "search for the stack's forms with the learned potentials PET-MAD-XS and PET-MAD, 7 runs (131 atoms): 1,457 to 3,275 s each on 16 vCPUs (AMD EPYC, Intel Xeon).", "r²SCAN relaxation of the stack, in our DFT code, 12 runs (128 to 134 atoms): 480 to 3,220 s each on 16 vCPUs (AMD EPYC, Intel Xeon).", "r²SCAN single point of a strained bulk crystal, in our DFT code (9 atoms): 83 s on 16 vCPUs (Intel Xeon).", "r²SCAN single point, in our DFT code, 6 runs (131 atoms): 89 to 199 s each on one H100.", "r²SCAN relaxation of the stack, in our DFT code, 3 runs (131 atoms): 47 to 64 s each on one H100.", "search for the weakest cut with the learned potentials PET-MAD-XS and PET-MAD, 2 runs (131 atoms): 300 to 391 s each on 16 vCPUs (AMD EPYC, Intel Xeon).", "r²SCAN relaxation of one of the parted halves, in our DFT code, 14 runs (61 to 70 atoms): 92 to 958 s each on 16 vCPUs (AMD EPYC, AMD EPYC 9R45, Intel Xeon, Intel Xeon 6975P-C).", "r²SCAN single point, in our DFT code, 4 runs (62 to 69 atoms): 889 to 4,787 s each on 16 vCPUs (AMD EPYC, Intel Xeon).", "PBEsol relaxation of a bulk crystal, in our DFT code (9 atoms): 17 s on 16 vCPUs (AMD EPYC).", "PBEsol single point, in our DFT code, 2 runs (62 to 69 atoms): 129 to 383 s each on 16 vCPUs (AMD EPYC, Intel Xeon 6975P-C).", "RPBE relaxation of a bulk crystal, in our DFT code (9 atoms): 15 s on 16 vCPUs (AMD EPYC).", "RPBE single point, in our DFT code, 2 runs (62 to 69 atoms): 289 to 319 s each on 16 vCPUs (Intel Xeon 6975P-C).", "PBEsol single point, in our DFT code (131 atoms): 34 s on one H100.", "RPBE single point, in our DFT code (131 atoms): 28 s on one H100.", "r²SCAN transmission in our DFT code, 4 runs (347 atoms): 189 to 488 s each on one H100.", "PBEsol transmission in our DFT code (347 atoms): 532 s on one H100.", "LDA transmission in our DFT code (347 atoms): 890 s on one H100."]}